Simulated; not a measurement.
{"material": "amorphous Si₀.₈Al₀.₂O₁.₉ on monolayer MoTe₂", "family": "amorphous insulators on monolayer channels", "design": {"channel": "MoTe2", "host": "Si", "guest": "Al", "share": 0.2, "nitrogen": 0}, "what": "one cell of amorphous Si₀.₈Al₀.₂O₁.₉", "formula": "Al8O76Si32", "method": "Quenched from the melt with the learned potential PET-MAD, which also gave the vibrations, and relaxed with its cell in r²SCAN (our DFT code). The gap with vibrations is from one snapshot, so its difference from the gap at rest is noisy. A gap is at Γ. It passes over one filled level for every 20 anions, and up to as many empty ones that are spread over fewer than ten atoms. The optical permittivity is from r²SCAN in VASP.", "check_against_measurements": {"summary": "This method failed its check, against 20 barriers for holes by photoemission on MoS₂ and WS₂ of one or more layers. A change of insulator was 1.31 eV off (root mean square), where 0.5 was allowed and predicting no change gives 1.28. The values were 1.0 eV off, and the worst, one each of TiO₂ and ZnO, 2.5 eV. Three changes of channel on silica were 0.95 eV off, against 0.57. Six conduction edges by internal photoemission were from 0.4 eV too low to 1.4 eV too high. These figures are from before hydrogen was tethered to the anions in the melt. The channel's gap, which the barrier for electrons subtracts, is unchecked, as are the density, the permittivity and the bonds.", "properties": {}}, "caveats": ["By our own rule, a cell is partly crystallised if its cations' strongest Bragg peak is over half a perfect crystal's. Glassy ones have 0.15 to 0.4 of it, and some lie between.", "The hybrid's gaps of these glasses can miss those of real films by about 2 eV either way. Silica's is 9.9 eV against a measured 8.9 (Afanas'ev and Stesmans, 2000)."], "quench_ps": 13.8, "partly_crystallised": false, "density_g_cm3": 2.505, "optical_permittivity_zz": 2.323, "gap_ev": {"r2scan": 5.561, "hse06": 6.7, "dielectric_dependent_pbe0": 9.377, "dielectric_dependent_pbe0_with_vibrations": 8.95}, "cations": {"Al": {"anions_around": 4.25, "median_bond_angstrom": 1.767}, "Si": {"anions_around": 4.0, "median_bond_angstrom": 1.616}}, "largest_force_left_ev_angstrom": 0.037, "structure_from_learned_potential": {"lattice_angstrom": [[11.584, 0.0, 0.0], [0.0, 11.584, 0.0], [0.0, 0.0, 11.584]], "sites_fractional": [["Al", 0.6967, 0.4249, 0.9549], ["O", 0.5029, 0.1904, 0.0177], ["O", 0.7879, 0.5854, 0.2463], ["O", 0.4422, 0.4398, 0.6329], ["O", 0.7835, 0.4904, 0.8156], ["O", 0.1552, 0.9279, 0.853], ["Si", 0.8668, 0.9883, 0.1577], ["Al", 0.4746, 0.3179, 0.105], ["O", 0.2502, 0.5585, 0.6446], ["Si", 0.6511, 0.0431, 0.3202], ["O", 0.1933, 0.5208, 0.9763], ["O", 0.9118, 0.2833, 0.3077], ["Si", 0.5946, 0.177, 0.9066], ["Si", 0.1686, 0.8146, 0.9339], ["O", 0.2551, 0.1598, 0.3589], ["O", 0.4634, 0.3787, 0.2573], ["O", 0.6615, 0.2952, 0.885], ["Si", 0.1018, 0.8726, 0.1937], ["O", 0.9537, 0.1178, 0.5858], ["O", 0.6416, 0.5472, 0.6365], ["Si", 0.4497, 0.524, 0.2814], ["Al", 0.9183, 0.4496, 0.741], ["O", 0.8564, 0.4773, 0.4304], ["O", 0.2877, 0.7888, 0.6451], ["Al", 0.5794, 0.6177, 0.5156], ["Si", 0.0821, 0.5681, 0.907], ["O", 0.977, 0.5449, 0.9966], ["O", 0.7563, 0.9992, 0.2396], ["O", 0.8763, 0.5817, 0.649], ["O", 0.1071, 0.2068, 0.2016], ["O", 0.6925, 0.9087, 0.6281], ["O", 0.9748, 0.3055, 0.9937], ["O", 0.9114, 0.1186, 0.1253], ["O", 0.118, 0.3458, 0.3766], ["Si", 0.4439, 0.1058, 0.6875], ["Si", 0.3597, 0.5093, 0.7181], ["O", 0.3185, 0.5726, 0.2597], ["O", 0.2422, 0.6765, 0.4468], ["O", 0.3154, 0.3495, 0.4724], ["Si", 0.0416, 0.313, 0.2651], ["Si", 0.3187, 0.4634, 0.9642], ["O", 0.921, 0.6814, 0.4362], ["Si", 0.215, 0.1193, 0.2299], ["O", 0.4991, 0.7372, 0.5764], ["O", 0.4215, 0.627, 0.7605], ["O", 0.0241, 0.4221, 0.1798], ["Si", 0.4328, 0.8346, 0.941], ["Al", 0.4258, 0.8933, 0.3688], ["O", 0.7278, 0.7197, 0.7584], ["O", 0.3233, 0.1309, 0.1464], ["Al", 0.3795, 0.0939, 0.0125], ["Si", 0.7979, 0.0084, 0.9191], ["Si", 0.2111, 0.264, 0.4416], ["Si", 0.4353, 0.7498, 0.6977], ["O", 0.2884, 0.1163, 0.8972], ["Si", 0.532, 0.6167, 0.0406], ["O", 0.5968, 0.1649, 0.2789], ["O", 0.7012, 0.3758, 0.3089], ["Si", 0.1629, 0.0684, 0.872], ["Si", 0.7423, 0.587, 0.7182], ["Si", 0.0875, 0.1065, 0.6227], ["O", 0.4158, 0.5577, 0.9956], ["Si", 0.7811, 0.8402, 0.7089], ["O", 0.1052, 0.1258, 0.7586], ["O", 0.6474, 0.5689, 0.9825], ["O", 0.9667, 0.9063, 0.2152], ["O", 0.4955, 0.5483, 0.4085], ["O", 0.899, 0.3136, 0.6897], ["O", 0.3033, 0.7792, 0.9421], ["O", 0.1419, 0.9781, 0.5897], ["O", 0.744, 0.1317, 0.6591], ["O", 0.539, 0.2979, 0.4837], ["O", 0.1176, 0.8474, 0.0584], ["O", 0.1558, 0.2067, 0.5548], ["O", 0.3732, 0.783, 0.2905], ["O", 0.608, 0.3856, 0.0892], ["Si", 0.82, 0.3513, 0.3874], ["O", 0.5091, 0.1361, 0.8043], ["O", 0.5187, 0.7526, 0.0154], ["Si", 0.8503, 0.2111, 0.6111], ["Si", 0.9414, 0.6911, 0.5734], ["O", 0.3432, 0.0069, 0.6927], ["O", 0.8085, 0.4271, 0.0722], ["O", 0.5345, 0.0579, 0.5934], ["O", 0.5497, 0.9491, 0.3235], ["O", 0.8922, 0.8066, 0.6312], ["O", 0.5431, 0.58, 0.1837], ["O", 0.7028, 0.6605, 0.4447], ["O", 0.8825, 0.1187, 0.9018], ["O", 0.1762, 0.984, 0.2362], ["O", 0.6709, 0.0629, 0.9311], ["O", 0.47, 0.8364, 0.8003], ["O", 0.3428, 0.3568, 0.0465], ["O", 0.0876, 0.1026, 0.985], ["Si", 0.2739, 0.9345, 0.5971], ["Si", 0.8122, 0.6049, 0.3817], ["O", 0.1501, 0.755, 0.2576], ["O", 0.7071, 0.0509, 0.4489], ["O", 0.3351, 0.9349, 0.4755], ["O", 0.8296, 0.9342, 0.0337], ["Si", 0.9655, 0.1657, 0.0041], ["O", 0.4359, 0.958, 0.9973], ["Si", 0.6714, 0.0388, 0.582], ["Si", 0.4258, 0.3258, 0.555], ["Si", 0.211, 0.6734, 0.5799], ["Al", 0.5713, 0.2971, 0.3406], ["O", 0.0483, 0.4962, 0.7934], ["O", 0.7964, 0.2689, 0.495], ["O", 0.8171, 0.921, 0.8139], ["O", 0.3293, 0.4309, 0.8271], ["Al", 0.7016, 0.4779, 0.1796], ["O", 0.0988, 0.705, 0.8804], ["O", 0.0771, 0.6915, 0.602], ["Si", 0.2674, 0.6965, 0.3096], ["Si", 0.9487, 0.4262, 0.0625], ["O", 0.3862, 0.2211, 0.6379]]}, "structure_after_r2scan": {"lattice_angstrom": [[11.813, 0.179, -0.015], [0.179, 11.313, 0.105], [-0.015, 0.105, 11.565]], "sites_fractional": [["Al", 0.6911, 0.4181, 0.9495], ["O", 0.5042, 0.1822, 0.0207], ["O", 0.7793, 0.5855, 0.2477], ["O", 0.4391, 0.4493, 0.6186], ["O", 0.7846, 0.4818, 0.8139], ["O", 0.1525, 0.9343, 0.8503], ["Si", 0.8702, 0.9784, 0.1662], ["Al", 0.4846, 0.3131, 0.1056], ["O", 0.2456, 0.5634, 0.6627], ["Si", 0.6599, 0.0223, 0.3359], ["O", 0.1894, 0.5029, 0.9669], ["O", 0.9181, 0.2812, 0.3178], ["Si", 0.5898, 0.1683, 0.9064], ["Si", 0.1729, 0.815, 0.9277], ["O", 0.2467, 0.1633, 0.3591], ["O", 0.4743, 0.3733, 0.2556], ["O", 0.6555, 0.2871, 0.8824], ["Si", 0.1107, 0.8701, 0.1918], ["O", 0.9533, 0.1159, 0.5822], ["O", 0.6409, 0.5592, 0.6388], ["Si", 0.4596, 0.5217, 0.2766], ["Al", 0.9185, 0.4456, 0.7405], ["O", 0.8467, 0.4763, 0.4339], ["O", 0.2857, 0.7938, 0.641], ["Al", 0.5837, 0.6202, 0.5099], ["Si", 0.0822, 0.565, 0.9006], ["O", 0.9769, 0.5518, 0.9894], ["O", 0.767, 0.9819, 0.2559], ["O", 0.8742, 0.5803, 0.6474], ["O", 0.1059, 0.2174, 0.1972], ["O", 0.686, 0.9074, 0.6504], ["O", 0.9625, 0.3087, 0.9991], ["O", 0.9118, 0.1128, 0.1348], ["O", 0.1175, 0.3619, 0.3698], ["Si", 0.4407, 0.11, 0.6878], ["Si", 0.366, 0.5134, 0.716], ["O", 0.329, 0.5695, 0.2617], ["O", 0.246, 0.6644, 0.4538], ["O", 0.3135, 0.355, 0.4635], ["Si", 0.0383, 0.3216, 0.265], ["Si", 0.3207, 0.463, 0.9645], ["O", 0.917, 0.6807, 0.4335], ["Si", 0.2121, 0.1236, 0.229], ["O", 0.4919, 0.7544, 0.5539], ["O", 0.432, 0.6327, 0.743], ["O", 0.0047, 0.4332, 0.1813], ["Si", 0.4302, 0.8392, 0.9254], ["Al", 0.4544, 0.8608, 0.4159], ["O", 0.7382, 0.7171, 0.7725], ["O", 0.3185, 0.1317, 0.146], ["Al", 0.3719, 0.1018, 0.0099], ["Si", 0.7976, 0.0042, 0.9249], ["Si", 0.2073, 0.274, 0.4375], ["Si", 0.4316, 0.7603, 0.6832], ["O", 0.2759, 0.1301, 0.8991], ["Si", 0.521, 0.6146, 0.0278], ["O", 0.6021, 0.1461, 0.288], ["O", 0.704, 0.3667, 0.3064], ["Si", 0.1563, 0.0773, 0.8712], ["Si", 0.7433, 0.5866, 0.7207], ["Si", 0.085, 0.1166, 0.6193], ["O", 0.395, 0.5714, 0.0066], ["Si", 0.7863, 0.8393, 0.7195], ["O", 0.0997, 0.1363, 0.7555], ["O", 0.6157, 0.5545, 0.949], ["O", 0.9751, 0.8923, 0.2123], ["O", 0.5117, 0.5467, 0.4007], ["O", 0.8988, 0.3097, 0.6874], ["O", 0.3063, 0.7801, 0.9209], ["O", 0.1446, 0.9882, 0.5834], ["O", 0.746, 0.1298, 0.6679], ["O", 0.5358, 0.2954, 0.4811], ["O", 0.1324, 0.8423, 0.0573], ["O", 0.1481, 0.2224, 0.5525], ["O", 0.3892, 0.7742, 0.3176], ["O", 0.6162, 0.3763, 0.0891], ["Si", 0.819, 0.3476, 0.3894], ["O", 0.499, 0.1363, 0.8082], ["O", 0.5169, 0.7545, 0.0012], ["Si", 0.8479, 0.2069, 0.6127], ["Si", 0.9383, 0.6914, 0.5706], ["O", 0.3393, 0.015, 0.6922], ["O", 0.8009, 0.4463, 0.0634], ["O", 0.5362, 0.0632, 0.5987], ["O", 0.5686, 0.9224, 0.3543], ["O", 0.8865, 0.8084, 0.6288], ["O", 0.547, 0.5758, 0.1716], ["O", 0.7027, 0.672, 0.4449], ["O", 0.8711, 0.1223, 0.9136], ["O", 0.1696, 0.989, 0.233], ["O", 0.667, 0.0489, 0.9236], ["O", 0.4704, 0.8443, 0.785], ["O", 0.3547, 0.3547, 0.0472], ["O", 0.0787, 0.1042, 0.9839], ["Si", 0.2748, 0.9458, 0.5927], ["Si", 0.8077, 0.6085, 0.3813], ["O", 0.168, 0.7559, 0.2614], ["O", 0.7155, 0.0428, 0.4633], ["O", 0.3454, 0.9426, 0.4782], ["O", 0.8265, 0.9301, 0.0428], ["Si", 0.9581, 0.1653, 0.0117], ["O", 0.4259, 0.9626, 0.9842], ["Si", 0.6713, 0.0385, 0.5937], ["Si", 0.4225, 0.3302, 0.5464], ["Si", 0.2062, 0.6743, 0.5838], ["Al", 0.5791, 0.2847, 0.3419], ["O", 0.0453, 0.4938, 0.7887], ["O", 0.7891, 0.2648, 0.4968], ["O", 0.8325, 0.918, 0.8211], ["O", 0.3522, 0.4345, 0.8299], ["Al", 0.6994, 0.4752, 0.1805], ["O", 0.1052, 0.7043, 0.8756], ["O", 0.0731, 0.6943, 0.5964], ["Si", 0.281, 0.6944, 0.3193], ["Si", 0.9386, 0.4364, 0.0594], ["O", 0.3832, 0.2297, 0.6366]]}, "run_times": ["r²SCAN and HSE06 on the channel in our DFT code, 2 runs (3 to 12 atoms): 17 to 235 s each on 16 vCPUs (AMD EPYC, Intel Xeon).", "melt, quench and vibrations of the glass with PET-MAD, 6 runs (116 atoms): 2,184 to 2,346 s each on 4 vCPUs (AMD EPYC).", "r²SCAN relaxation of the glass in our DFT code, 6 runs (116 atoms): 107 to 225 s each on 16 vCPUs (AMD EPYC, Intel Xeon).", "levels of the glass in our DFT code, once with HSE06 and twice with dielectric-dependent PBE0, 6 runs (116 atoms): 189 to 423 s each on 16 vCPUs (AMD EPYC).", "melt and quench of the film with PET-MAD, 16 runs (186 atoms): 1,170 to 4,324 s each on 4 vCPUs (AMD EPYC, Intel Xeon).", "relaxation of the sheet on the film with PET-MAD and D3, 16 runs (222 atoms): 430 to 1,488 s each on 4 vCPUs (AMD EPYC, Intel Xeon).", "r²SCAN+rVV10 relaxation of the stack in our DFT code, 16 runs (222 atoms): 100 to 202 s each on 16 vCPUs (AMD EPYC, Intel Xeon)."]}